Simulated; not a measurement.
{"formula": "TbRh2Si2", "space_group": "I4/mmm", "property": "surface energy and work function", "of": {"face": "(1 0 3)", "termination": "Rh, with Si at 0.30 Å beneath it as cut"}, "method": {"name": "r²SCAN on a slab", "program": "our DFT code", "known_error": "In our r²SCAN tests, work functions were 0.2 eV too low on average and up to 0.7 (37 faces of 16 crystals), and five elements' mean surface energies within 21% of measurement; compounds' are untested."}, "notes": ["The surface stress is rough: in our test on one face of a metal, it went from 0.8 to 1.9 N/m with the mesh and the thickness.", "The slab is bare and stoichiometric. A learned potential (PET-OMat) chose its cut and starting positions, from which r²SCAN relaxed it. A reconstruction may have been missed, and no other thickness was tried.", "The remaining notes are on the crystal's structure and ground state.", "Tb is calculated as trivalent, with its 4f electrons held in the core, so their moment and levels are left out. Its PAW file is pslibrary's, regenerated with an added f projector that was set by agreement with VASP."], "structure": {"cell": {"a": 4.041, "c": 9.962}, "sites": [["Tb", "2a", 0, 0, 0], ["Rh", "4d", 0, 0.5, 0.25], ["Si", "4e", 0, 0, 0.3774]], "relaxed_in": "r²SCAN", "starting_structure": "a measured one from the Crystallography Open Database", "slab": {"atoms": 30, "thickness_A": 15.4, "surface_cell": {"a": 4.04, "b": 8.1, "gamma": 104.4}}}, "values": {"surface_energy_J_per_m2": 1.74, "work_function_eV": 4.2, "tensile_surface_stress_averaged_over_directions_N_per_m": 0.1, "outer_atoms_move_out_from_slab_middle_A": {"Rh": -0.23}}, "ground_state": {"method": "r²SCAN", "program": "our DFT code", "energy_above_hull_meV_per_atom": 0, "magnetic_order_without_4f_moments": "none"}, "notes_on_the_results": {"notes": ["The cut breaks 18.9 Tb–Rh (3.21 Å), 12.6 Tb–Si (3.11 Å), 6.3 Rh–Rh (2.86 Å), 6.3 Rh–Si (2.39 Å) and 3.2 Si–Si (2.44 Å) bonds per nm², for the two new faces together."]}, "run_times": {"this_property": ["The learned potential PET-OMat, first guess at the structure, which DFT may not use (5 atoms): 16 s on 4 vCPUs (AMD EPYC).", "The learned potential PET-OMat, screening and relaxations of candidate slabs, 3 runs (at most 112 atoms): from 38 s (1 face) to 1.9 min (13 faces) on 16 vCPUs (AMD EPYC), summing to 3.5 min.", "Our DFT code, r²SCAN relaxation in a fixed cell, 5 runs (cell with vacuum): from 21 s (15 atoms, 81 k-points, 5 steps) to 62 s (40 atoms, 36 k-points, 6 steps) on 16 vCPUs (AMD EPYC), summing to 3.7 min.", "Our DFT code, r²SCAN single point, 4 runs: from 14 s (5 atoms, 14×14×14 k-mesh) to 64 s (5 atoms, 2,548 k-points) on 4 vCPUs (AMD EPYC), summing to 3.0 min.", "Our DFT code, r²SCAN single point, 6 runs: from 18 s (10 atoms, 1,372 k-points) to 63 s (30 atoms, 98 k-points, cell with vacuum) on 16 vCPUs (AMD EPYC), summing to 4.4 min.", "Together these used 3.3 vCPU-hours.", "These runs were for 5 cuts of its faces together."]}}